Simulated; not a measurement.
{"formula": "Zr2RuPtSb2", "space_group": "I-42d", "property": "Seebeck coefficient against doping and temperature", "of": {"carriers": "holes"}, "method": {"name": "Boltzmann equation at a constant relaxation time, on HSE06's bands with spin–orbit coupling, as our own script fitted them to its levels and r²SCAN's", "program": "The DFT code and BoltzTraP2 26.3.1", "known_error": "In our only tests with gaps over 1 eV in r²SCAN, on three oxides and TiCoSb, whose gaps reach 2.2 eV, it fell short of all 14 measured coefficients, typically by a third."}, "notes": ["BoltzTraP2 interpolated the bands from 150 k-points that symmetry leaves distinct, and misses further points near the edges by about 2 meV.", "In an intermetallic compound of a transition metal, HSE06 can make the gap far too wide.", "Each mass is that of one parabolic band with as many holes and the same conductivity or Seebeck coefficient.", "The values without an axis are for grains of all orientations side by side.", "While one sign of carrier conducts, the coefficient depends on how the relaxation time changes with energy, and not on its length. The second set of values has scattering in proportion to the density of states, which in doped crystals missed measurements by more, nearly always falling short, and sometimes had the wrong sign.", "Doping only moves the Fermi level in the static crystal's bands, which is crude at 10²¹ per cm³. Phonon drag and polarons are left out, and whether the crystal can be so doped or so heated isn't calculated.", "The remaining notes are on the crystal's structure and ground state.", "The gap in r²SCAN is typically 20 to 30% too narrow, by our tests."], "values": {"net_doping_per_cm3": [1e+18, 1e+19, 1e+20, 1e+21], "seebeck_coefficient_microvolt_per_K": {"300 K": [508, 313, 147, 87], "600 K": [659, 462, 279, 148], "900 K": [752, 554, 361, 192]}, "seebeck_coefficient_with_scattering_by_density_of_states_microvolt_per_K": {"300 K": [431, 239, 77, -17], "600 K": [542, 345, 158, 24], "900 K": [622, 424, 231, 73]}, "seebeck_coefficient_by_axis_microvolt_per_K": {"a": {"300 K": [509, 315, 150, 93], "600 K": [666, 469, 286, 154], "900 K": [758, 560, 367, 196]}, "c": {"300 K": [504, 310, 142, 71], "600 K": [644, 447, 262, 134], "900 K": [736, 538, 345, 181]}}, "conductivity_over_relaxation_time_1e18_per_ohm_m_s": {"300 K": [0.044, 0.44, 4.1, 27], "600 K": [0.033, 0.33, 3.1, 24], "900 K": [0.025, 0.25, 2.5, 21]}, "conductivity_over_relaxation_time_by_axis_1e18_per_ohm_m_s": {"a": {"300 K": [0.044, 0.44, 4.1, 29], "600 K": [0.034, 0.34, 3.3, 26], "900 K": [0.027, 0.27, 2.7, 23]}, "c": {"300 K": [0.044, 0.44, 4.0, 22], "600 K": [0.031, 0.31, 2.9, 20], "900 K": [0.022, 0.22, 2.1, 17]}}, "undoped_seebeck_coefficient_microvolt_per_K": {"900 K": 159}, "undoped_seebeck_coefficient_with_scattering_by_density_of_states_microvolt_per_K": {"900 K": 178}, "undoped_seebeck_coefficient_by_axis_microvolt_per_K": {"a": {"900 K": 88}, "c": {"900 K": 384}}, "undoped_conductivity_over_relaxation_time_1e18_per_ohm_m_s": {"900 K": 0.00054}, "undoped_conductivity_over_relaxation_time_by_axis_1e18_per_ohm_m_s": {"a": {"900 K": 0.00061}, "c": {"900 K": 0.00039}}, "undoped_carriers_of_each_sign_per_cm3": {"900 K": 1.2e+16}, "fermi_level_below_the_valence_band_top_eV": {"300 K": [-0.08, -0.02, 0.06, 0.19], "600 K": [-0.24, -0.12, 0.0, 0.16], "900 K": [-0.45, -0.27, -0.09, 0.12]}, "conductivity_mass_in_electron_masses": {"300 K": [0.64, 0.64, 0.69, 1.1], "600 K": [0.85, 0.85, 0.9, 1.2], "900 K": [1.1, 1.1, 1.1, 1.3]}, "seebeck_mass_in_electron_masses": {"300 K": [1.1, 1.1, 1.3, 3.1], "600 K": [1.8, 1.8, 2.0, 3.0], "900 K": [2.5, 2.5, 2.5, 3.0]}, "highest_power_factor_over_relaxation_time_1e10_W_per_m_K2_s": {"300 K": 20, "600 K": 53, "900 K": 78}, "doping_at_that_power_factor_per_cm3": {"300 K": 1e+21, "600 K": 1e+21, "900 K": 1e+21}, "seebeck_coefficient_at_that_power_factor_microvolt_per_K": {"300 K": 87, "600 K": 148, "900 K": 192}, "with_a_coefficient_of_at_least_100_microvolt_per_K": {"highest_power_factor_over_relaxation_time_1e10_W_per_m_K2_s": {"300 K": 13}, "doping_at_that_power_factor_per_cm3": {"300 K": 4e+20}, "seebeck_coefficient_at_that_power_factor_microvolt_per_K": {"300 K": 100}}, "gap_of_these_bands_eV": 1.59}, "structure": {"cell": {"a": 6.347, "c": 12.655}, "sites": [["Zr", "8d", 0.2464, 0.25, 0.125], ["Ru", "4a", 0, 0, 0], ["Pt", "4b", 0, 0, 0.5], ["Sb", "8d", 0.7597, 0.25, 0.125]], "relaxed_in": "r²SCAN", "starting_structure": "a calculated one from the Open Quantum Materials Database"}, "ground_state": {"method": "r²SCAN", "program": "dft", "energy_above_hull_meV_per_atom": 0, "magnetic_order": "none"}, "notes_on_the_results": {"notes": ["The bands are r²SCAN's, corrected by a fit to HSE06's own levels at 47 k-points. Near the edges the fit misses a point that is left out of it by about 6 meV, on average.", "The bands have a gap of 1.59 eV, against a gap of 1.33 eV in r²SCAN with spin–orbit coupling.", "Within 0.3 eV of their top, the valence bands have maxima at Γ (one valley, shared by 2 bands), at the zone-boundary point k = (0.5, 0.5, 0) (2 valleys, 0.16 eV lower), at the zone-boundary point k = (0.5, 0.5, 0) (2 valleys, in one spin–orbit branch, 0.20 eV lower), at the zone-boundary point k = (0.5, 0.5, 0) (2 valleys, 0.25 eV lower) and further off at other points. Here k is in the reciprocal axes of the conventional cell. Valleys with a barrier of under 15 meV between them count as one. Where the coupling parts the spins, a valley that is named for a point may lie beside it.", "The undoped values hang on the gap, and the coefficient above all on the assumption that electrons and holes have the same relaxation time. At 900 K they hold only for a perfect crystal, since a real one's defects can outnumber so few carriers. At 300 and 600 K the gap is too wide for the sums to give them.", "The highest power factor is sought among the dopings of 10¹⁷ to 10²¹ per cm³ that give the coefficient the carriers' own sign, and leave the Fermi level within 0.5 eV of the gap. At 300, 600 and 900 K it is still rising at one of those limits. At 300 K its coefficient is under 100 μV/K in size, so the carriers' own conduction of heat would leave a poor thermoelectric."]}, "run_times": {"this_property": ["r²SCAN+SOC single point with band energies, 4 runs (12 atoms, 36 k-points): from 23 s (bands at 20 k-points) to 49 s (bands at 65 k-points) on 16 vCPUs (AMD EPYC), summing to 2.3 min.", "r²SCAN+SOC single point with band energies, 2 runs (12 atoms, 36 k-points): 31 s (bands at 5 k-points) and 34 s (bands at 4 k-points) on 4 vCPUs (AMD EPYC).", "Gaussian-process model of a hybrid's correction to the bands, 4 runs: 1 to 3 s each on 4 vCPUs (Intel Xeon), summing to 8 s.", "HSE06+SOC single point with band energies, 4 runs (12 atoms, 16 k-points, light settings): from 2.9 min (bands at 9 k-points) to 3.4 min (bands at 12 k-points) on 16 vCPUs (AMD EPYC), summing to 12 min.", "BoltzTraP2, band interpolation and Boltzmann transport (12 atoms, 32 bands, 150 irreducible k-points): 8 s on 4 vCPUs (Intel Xeon).", "BoltzTraP2, band interpolation and search for valleys (12 atoms, 32 bands, 150 irreducible k-points): 3 s on 4 vCPUs (Intel Xeon).", "Together these used 4.0 vCPU-hours."]}}